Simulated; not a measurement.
{"formula": "Ba3GdScS6", "space_group": "R-3c", "property": "relaxed structure and formation energy", "method": {"name": "r²SCAN+rVV10", "program": "dft"}, "notes": ["A learned potential took the relaxation's first steps, and DFT finished it. No distortion of lower symmetry was looked for, except any that an order of spins or orbitals brings, so the crystal may be unstable against one.", "The hull is built from a list of measured and predicted phases of these elements, in the same method. Most of those were relaxed by a learned potential and then loosely by DFT, which in a few left the potential's cell as it was.", "In our tests the cohesive energies of 22 transition metals missed by 0.4 eV per atom on average, and a compound carries its elements' errors in proportion.", "Our list of phases has no other structure of this formula, so none was compared.", "The gap in r²SCAN+rVV10 is typically 20 to 30% too narrow, by our tests.", "r²SCAN+rVV10 can choose the wrong magnetic order, or give one to a crystal that really has none."], "caution": "Some of these results are doubtful; see the notes after them.", "structure": {"cell": {"a": 12.077, "c": 13.845}, "sites": [["Ba", "18e", 0.3763, 0, 0.25], ["Gd", "6a", 0, 0, 0.25], ["Sc", "6b", 0, 0, 0], ["S", "36f", 0.0241, 0.1803, 0.3856]], "relaxed_in": "r²SCAN+rVV10", "before_relaxation": {"source": "a guess, made by putting other elements into another crystal's structure, and relaxing or resizing it with learned potentials", "space_group": "R-3c", "cell": {"a": 12.211, "c": 13.922}, "sites": [["Ba", "18e", 0.3755, 0, 0.25], ["Gd", "6a", 0, 0, 0.25], ["Sc", "6b", 0, 0, 0], ["S", "36f", 0.024, 0.1795, 0.3862]]}}, "values": {"formation_energy_eV_per_atom": -2.466, "energy_above_hull_meV_per_atom": 0, "cohesive_energy_eV_per_atom": 5.52, "band_gap_eV": 2.23, "gap_is_direct": false, "least_direct_gap_eV": 2.29, "density_g_per_cm3": 4.59, "volume_Å3_per_atom": 26.5, "magnetic_order": "ferromagnetic", "kind_of_order_is_decided_in_this_method": false, "net_moment_μB_per_formula_unit": 7.0, "dimensions_of_bonding": 3, "is_polar": false, "nearest_neighbours_Å": {"Sc–S": 2.59, "Gd–S": 2.78, "Ba–S": 3.15}, "neighbours": {"Ba": "8 S at 3.15 to 3.33 Å", "Gd": "6 S at 2.78 Å [GdS₆ trigonal prism]", "Sc": "6 S at 2.59 Å [ScS₆ octahedron, angles 86 to 94°]", "S": "1 Sc at 2.59 Å, 1 Gd at 2.78 Å and 4 Ba at 3.15 to 3.33 Å"}, "shortest_distances_of_other_pairs_Å": {"Gd–Sc": 3.46, "Ba–Sc": 3.96}, "lowest_mixture_of_other_formulas": [{"formula": "Ba3Sc2S6", "space_group": "R-3c", "share_of_atoms": 0.5, "formation_energy_eV_per_atom": -2.413, "structure_is_from": "our own calculations"}, {"formula": "BaGd2S4", "space_group": "Pnma", "share_of_atoms": 0.318, "formation_energy_eV_per_atom": -2.462, "structure_is_from": "the Materials Project"}, {"formula": "BaS", "space_group": "Fm-3m", "share_of_atoms": 0.182, "formation_energy_eV_per_atom": -2.448, "structure_is_from": "the Materials Project"}], "energy_above_that_mixture_meV_per_atom": -31}, "notes_on_the_results": {"notes": ["The lowest orders that were compared lie within 1 meV per magnetic atom of each other, so in this method the crystal would order only below about 10 K, if at all, unless other pairs of spins couple more strongly.", "Through its 8 S, Ba shares faces with 4 Ba and 2 Sc, edges with 4 Ba and 3 Gd, and corners with 4 Ba, 2 Gd and 2 Sc. Through its 6 S, Gd shares faces with 2 Sc, edges with 9 Ba, and corners with 6 Ba. Through its 6 S, Sc shares faces with 6 Ba and 2 Gd, and corners with 6 Ba.", "The formation energy is relative to bcc Ba, ferromagnetic hcp Gd, hcp Sc (ferromagnetic in r²SCAN+rVV10, unlike the real metal; the moments lower that metal by about 40 meV per Sc atom) and orthorhombic S₈.", "The relaxed crystal is itself among the listed phases, one built by analogy with a form of Ba₃GdInS₆.", "The magnetic order is undecided, since the lowest states are too close to rank with confidence.", "The gap depends on the order: in r²SCAN+rVV10 and on the same k-points, another state, with opposed spins and no net moment, has a gap that is 0.12 eV wider.", "The band gap is indirect, from Γ to a point near k = (0.34, 0.34, 0). Both edges of the gap belong to the majority spin. The least direct gap within one spin lies at a point near k = (0.28, 0.28, 0). Here k is in the reciprocal axes of the conventional cell."], "on_the_method": {"known_error": "On compounds with a large volume per atom in our tests, it missed measured formation enthalpies by 0.06 eV per atom and volumes by 1.7% on average. Its competing phases and elements may have used any of our builds. Put on one zero, their energies agreed within 0.13 meV per atom in nine of ten, but about one magnetic run in fifty ended in another state."}}, "run_times": {"relaxation_and_ground_state": ["The learned potential PET-OMat, first guess at the structure, which DFT may not use (22 atoms): 8 s on 4 vCPUs (AMD EPYC).", "r²SCAN+rVV10 single point, 8 runs (spin-polarised): from 4 s (22 atoms, 3×3×3 k-mesh, light settings) to 31 s (44 atoms, 8 k-points, light settings) on 16 vCPUs, summing to 1.9 min.", "r²SCAN+rVV10 single point (22 atoms, 16 k-points, spin-polarised, light settings): 27 s on 4 vCPUs (Intel Xeon).", "r²SCAN+rVV10 relaxation (22 atoms, 3×3×3 k-mesh, spin-polarised, 4 steps): 30 s on 16 vCPUs (Intel Xeon).", "r²SCAN+rVV10 single point with band energies, 2 runs (22 atoms, 80 k-points, spin-polarised): 28 s (bands at 15 k-points) and 34 s (bands at 27 k-points) on 16 vCPUs (Intel Xeon).", "Together these used 58 vCPU-minutes."]}}